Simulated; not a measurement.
{"formula": "C9H17B10NO", "space_group": "P-1", "property": "orbital make-up of the electronic states", "method": {"name": "r²SCAN+rVV10, with Löwdin's projections of the states", "program": "our DFT code", "known_error": "In our tests on 61 crystals, our DFT code and VASP agreed within 0.05 eV on a centre and 1 point on a share nine times in ten, but another choice of orbitals often changes a share by 10 to 60% of itself, and typically moves a centre by 0.1 eV, or by 0.3 for an early metal's d and 0.7 for a metal's p."}, "notes": ["Our DFT code projects the states on free atoms' orbitals, made orthogonal by Löwdin's method, and our own script averages over energy, so counts and shares are approximate.", "A shell's centre is the mean energy of the middle 80% of its filled states, over all its element's atoms, and its marks are the means around their 10% and 90% points. Its count includes its share of the bonds, so a formally empty shell has one too.", "Energies are from the valence-band top, and states are counted down to −12 eV. A shell may have gaps between its marks, so its centre is a mean and needn't be a level. Weight in a distant band can pull a mark far out, and the centre too.", "The shares of the highest filled and the lowest empty state are means over any states that are degenerate with them. Those within 0.3 eV can differ, since a flatter band nearby can outweigh that state.", "The rest of the states lies in shells that aren't named, such as most elements' outer s, or in no orbital, as between the atoms.", "The remaining notes are on the crystal's structure and ground state.", "In a crystal of molecules, the gap in r²SCAN+rVV10 was typically 35 to 45% narrower than by G₀W₀ in our tests."], "caution": "Some of these results are doubtful; see the notes after them.", "structure": {"cell": {"a": 6.942, "b": 9.495, "c": 12.169, "alpha": 104.86, "beta": 105.31, "gamma": 104.8}, "sites": [["C", "2i", 0.0296, 0.4778, 0.2614], ["C", "2i", 0.0415, 0.3943, 0.6764], ["C", "2i", 0.1383, 0.3978, 0.3514], ["C", "2i", 0.2134, 0.1382, 0.6067], ["C", "2i", 0.2355, 0.2205, 0.7247], ["C", "2i", 0.328, 0.0393, 0.5891], ["C", "2i", 0.3698, 0.2021, 0.8236], ["C", "2i", 0.4648, 0.0223, 0.6871], ["C", "2i", 0.4842, 0.1037, 0.8045], ["H", "2i", 0.0579, 0.1213, 0.3358], ["H", "2i", 0.0521, 0.2439, 0.9626], ["H", "2i", 0.1367, 0.3642, 0.8378], ["H", "2i", 0.1085, 0.1516, 0.5303], ["H", "2i", 0.1461, 0.4436, 0.4442], ["H", "2i", 0.1536, 0.5907, 0.1194], ["H", "2i", 0.2161, 0.952, 0.9324], ["H", "2i", 0.2677, 0.6378, 0.937], ["H", "2i", 0.2564, 0.7157, 0.7122], ["H", "2i", 0.2605, 0.0972, 0.1345], ["H", "2i", 0.3085, 0.9744, 0.497], ["H", "2i", 0.3846, 0.2651, 0.9152], ["H", "2i", 0.4082, 0.6449, 0.3757], ["H", "2i", 0.4117, 0.9097, 0.1181], ["H", "2i", 0.4816, 0.3516, 0.393], ["H", "2i", 0.4464, 0.0552, 0.3274], ["H", "2i", 0.4911, 0.4311, 0.1606], ["B", "2i", 0.0804, 0.8306, 0.8719], ["B", "2i", 0.0783, 0.2058, 0.28], ["B", "2i", 0.078, 0.2856, 0.068], ["B", "2i", 0.1131, 0.6542, 0.8804], ["B", "2i", 0.1154, 0.7054, 0.7499], ["B", "2i", 0.1404, 0.4835, 0.1531], ["B", "2i", 0.1972, 0.1992, 0.1674], ["B", "2i", 0.2999, 0.5201, 0.3051], ["B", "2i", 0.3323, 0.3438, 0.3139], ["B", "2i", 0.3334, 0.3939, 0.1829], ["O", "2i", 0.0202, 0.3644, 0.5694], ["N", "2i", 0.1276, 0.3251, 0.7504]], "relaxed_in": "r²SCAN+rVV10", "starting_structure": "a measured one from the Crystallography Open Database"}, "values": {"filled_shells": {"C 2p": {"electrons_per_atom": 2.7, "centre_eV": -4.94, "lower_mark_eV": -9.6, "upper_mark_eV": -0.8}, "H 1s": {"electrons_per_atom": 0.8, "centre_eV": -4.45, "lower_mark_eV": -8.4, "upper_mark_eV": -2.2}, "B 2p": {"electrons_per_atom": 2.2, "centre_eV": -3.92, "lower_mark_eV": -8.2, "upper_mark_eV": -2.1}, "O 2p": {"electrons_per_atom": 4.6, "centre_eV": -3.34, "lower_mark_eV": -6.8, "upper_mark_eV": -0.9}, "N 2p": {"electrons_per_atom": 3.7, "centre_eV": -6.22, "lower_mark_eV": -10.8, "upper_mark_eV": -1.0}}, "shares_within_0.3_eV_of_the_valence_band_top_percent": {"C 2p": 73, "N 2p": 16, "O 2p": 8, "B 2p": 1, "the rest": 1}, "shares_within_0.3_eV_of_the_conduction_band_bottom_percent": {"C 2p": 56, "B 2p": 21, "O 2p": 14, "N 2p": 4, "H 1s": 1, "the rest": 5}, "shares_of_the_highest_filled_state_percent": {"C 2p": 72, "N 2p": 17, "O 2p": 9, "B 2p": 1, "the rest": 1}, "shares_of_the_lowest_empty_state_percent": {"C 2p": 58, "B 2p": 20, "O 2p": 13, "N 2p": 3, "H 1s": 1, "the rest": 5}}, "ground_state": {"method": "r²SCAN+rVV10", "program": "our DFT code", "energy_above_hull_meV_per_atom": 239, "magnetic_order": "none"}, "notes_on_the_results": {"notes": ["What a shell has below the lowest energy that is counted, as in the 2s bands of N, O and F, is left out, so its count can be short. That limit may run through a band here, so the marks and centres of N 2p may depend on it.", "The remaining notes are on the crystal's structure and ground state.", "Its volume ends 7% smaller than in the measured structure from which it began. The calculation leaves out thermal and zero-point expansion."]}, "run_times": {"this_property": ["Our DFT code, r²SCAN+rVV10 single point with density of states (76 atoms, 36 k-points, 315-point k-mesh for the density of states): 4.0 min on 16 vCPUs (Intel Xeon)."]}}